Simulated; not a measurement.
{"formula": "SrAg3Rh4O12", "space_group": "Im-3", "property": "electric field gradients and quadrupole couplings", "method": {"name": "r²SCAN", "program": "dft", "known_error": "In our tests on 74 crystals, none a known magnet or with a U, 83 quadrupole couplings lay typically 10% from the measured ones, but small ones can be far off, and in four salts with nearly degenerate d orbitals Fe's Mössbauer splittings were mostly 1.6 to 3 times too large."}, "notes": ["The gradients are for atoms at rest. Vzz is the tensor's principal value of largest size. A coupling is the size of eQVzz/h, for the isotope's tabulated quadrupole moment Q (Stone, IAEA, INDC(NDS)-0833, 2021).", "The gradients are those of the magnetic state, whose order, uneven filling of the orbitals or slight distortion can give a site a gradient or an asymmetry that the structure's symmetry forbids. Where it makes a site's atoms differ, the largest is given. An NQR line leaves out the hyperfine field of that order, which would split it.", "The remaining notes are on the crystal's structure and ground state.", "Without a U, r²SCAN can turn an insulating oxide or halide with moments into a metal.", "r²SCAN can give a metal moments that are too large, or that the real one lacks, and can choose the wrong order."], "caution": "Some of these results are doubtful; see the notes after them.", "values": {"sites": {"Ag": {"Vzz_1e21_V_per_m2": 3.94, "asymmetry": 0.52}, "Sr": {"Vzz_1e21_V_per_m2": 0.0}, "Rh": {"Vzz_1e21_V_per_m2": -2.07, "asymmetry": 0.0}, "O": {"Vzz_1e21_V_per_m2": -14.5, "asymmetry": 0.13, "Vzz_axis": "along ⟨110⟩", "isotope": "17O", "quadrupole_coupling_size_MHz": 9.0, "highest_NQR_line_MHz": 2.69}}}, "structure": {"cell": {"a": 7.604}, "sites": [["Ag", "6b", 0, 0.5, 0.5], ["Sr", "2a", 0, 0, 0], ["Rh", "8c", 0.25, 0.25, 0.25], ["O", "24g", 0, 0.1779, 0.3001]], "relaxed_in": "r²SCAN", "starting_structure": "a calculated one from the Open Quantum Materials Database"}, "ground_state": {"method": "r²SCAN", "program": "dft", "energy_above_hull_meV_per_atom": 19, "magnetic_order": "ferromagnetic", "kind_of_order_is_decided_in_this_method": false}, "notes_on_the_results": {"notes": ["Among the atoms of O, Vzz lies along 6 different directions.", "By Löwdin's projections, O's p orbital along the axis of Vzz holds 1.86 electrons, and the two across it 1.53 each on average. These counts move charge from anions to cations, so they compare only between sites with like neighbours, and to about 0.03 electron. In our tests such counts followed large changes of a gradient, but not always those of about 10%.", "At Ag and Rh, a coarser mesh of k-points may change the gradient by up to a quarter, or by 0.04 × 10²¹ V/m² where it is small.", "The remaining notes are on the crystal's structure and ground state.", "The magnetic order is undecided, since the lowest states are too close to rank with confidence."]}, "run_times": {"this_property": ["r²SCAN single point with electric field gradients, 2 runs (20 atoms, spin-polarised): 22 s (864 k-points) and 26 s (8×8×8 k-mesh) on 16 vCPUs.", "r²SCAN single point (20 atoms, 8×8×8 k-mesh, spin-polarised): 36 s on 16 vCPUs (Intel Xeon).", "Together these used 22 vCPU-minutes."]}}